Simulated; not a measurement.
{"film": "amorphous In–Zn oxide (In:Zn = 1:5)", "defect": "one N in place of an O", "series": "N atoms in place of O in amorphous In–Zn oxide (In:Zn = 1:5), from site to site", "method": "Plane-wave PAW DFT in our DFT code, at the one k-point (¼, ¼, ¼) and at the film's own fixed lattice. r²SCAN found the structures, with the middle of a smooth cutoff at 330 eV in the searches and then at 540 eV. HSE06, DD-PBE0 and HISS are single points at those structures, at 510 eV. DD-PBE0 has 1/ε∞ = 0.253 of exact exchange, by the film's calculated ε∞, and HISS is a double range-separated hybrid. An even number of electrons was relaxed without spin, and then tested for a lower magnetic state in r²SCAN, but not in the hybrids. \"HSE06, relaxed\" is no single point, but has each structure converged again in HSE06. At each charge DFT relaxed starting structures about the site. Where a first round of those gave a form of the wanted sort, with an even number of electrons, a learned potential proposed more. The lowest form of that sort was taken, which needn't be the lowest in the cell. Where hops were searched, it then settled, step by step, into any lower minimum that it reaches with its charge kept, either over less than 0.2 eV or, if that minimum is no hop away, by a way no higher than its lowest hop. The film wasn't annealed about it. At −1 it's the ion N³⁻ at the chosen O's site, or within 2.5 Å of it. At 0 that N has one hole, and at +1 it's bonded to a neighbouring O, wherever the two then lie. A lone N with two holes, or one that is bonded to several O, wasn't searched. A single hole counts as trapped if two atoms have at least 0.45 of its spin in r²SCAN, by Hirshfeld's moments. r²SCAN tends to spread a hole, and to distort the film too little about it. It may find none where a hybrid would, and the hybrids' single points may bind one too weakly. That, or a missed form, would make the correlation energy U too low. A formation energy has the Fermi level at the same method's conduction edge, counts N from ½N₂ and O from ½O₂ at rest, and has Kumagai and Oba's correction for a charge's images. A level (q/q′) is the Fermi level at which those charges' lowest forms tie. Unless they say otherwise, levels are counted from the same method's conduction edge in the perfect cell, with its atoms at rest, so a positive one is in the band. The valence edge is that cell's highest filled level, and a level under it means that the holes would rather be in the band. Two charges' forms may lie at different places, and what is calculated from both then includes the energy of that move. The edges are from a 2×2×2 mesh through Γ. Electrons that spread over more than a quarter of the atoms are the band's, and give no value. Atoms' charges and spins, lengths and harmonic wavenumbers are r²SCAN's, the last with all but the defect's own atoms held. A free energy adds the ideal gases, those atoms' modes and an O₂'s spin states, less the chosen O's three modes for each O of the film that those atoms include or replace, and no other change in the film's vibrations or edges. To see whether the glass itself had relaxed, each of r²SCAN's forms was undone and relaxed, which can miss a gain. A form one hop away wasn't, and may include one. It's the end of a hop that was recorded, and others may end lower. In, Ga and Zn count as bonded to O, F or N within 2.65, 2.35 and 2.5 Å, and to Cl within 0.35 more. Two anions are bonded within 2.1 Å, or 2.3 with Cl. A metal's count of O leaves out an added O₂. Its bond to O is broken or made if it passes that length by 0.15 Å on both sides. Coordinates are in Å from the middle of the defect's anions, or from the O that has most of a lone hole, as are a form's distances to the chosen site and to other forms. The film's change leaves out any atom that is added or taken out, with its bonds.", "film's_making": "The film is modelled by 6 cubic, periodic and stoichiometric cells of 150 atoms, with no surface and no hydrogen of their own. A learned potential cooled each from a melt, at 30 K/ps from 1,900 to 700 K, at no pressure. Most compositions were cooled more slowly, but those like this one then tend to crystallise. 2 more of this film's cells were dropped for beginning to crystallise. r²SCAN relaxed the cells to zero pressure, though a cube keeps a shear stress of about 1 GPa, and aged them: it put a vacancy (neutral, and +2) or a proton at each O, or a hydride beside each metal atom, relaxed, undid that and relaxed again, and kept any form that was over 0.04 eV lower with no O–O or metal–metal bond. A wider search can still find lower ones. A sputtered or ALD film isn't made so, and its structure may differ.", "known_errors": "At 30 sites of ten such defects in three compositions, r²SCAN's search was repeated with up to twice the starts and other random shakes. Of their 55 forms, 51 kept their energy within 0.05 eV. The other four differed by 0.3 to 0.5 eV (20 to 35% of r²SCAN's mean gap), two each way, so a search can miss a lower form. In cells four times as large, relaxed again in r²SCAN at the lower cutoff and with no new search, 55 formation energies moved by 0.13 eV, and 39 levels by 0.12 (root mean squares; both about 9% of that gap). Those of charged added O, of two holes and of two trapped electrons moved by up to 0.5. At the same structures, 16 r²SCAN levels differed in VASP by 0.04 eV, and 47 formation energies by 0.08 (root mean squares; 3 and 6% of that gap). From each method's conduction edge, 27 two-electron levels of added O, and of N, F or Cl in an O's place, lay on average 0.60 eV higher in r²SCAN than in the RPA with G₀W₀'s edge, and 0.42 higher in HSE06 (20 and 14% of G₀W₀'s gap). DD-PBE0's and HISS's differed from the RPA's by 2 and 4% of it (root mean squares).", "lab_check": "No energy or level of this defect in an amorphous film was compared with a measurement, so those and their trends with composition are unchecked. In crystals, the enthalpies of making Zn₃N₂, GaN and InN from their metals' oxides and N₂, with O₂ given off, were compared with measured ones, at 298 K and with r²SCAN's harmonic modes. HSE06's were 8% too low (0.39 eV for each N; a root mean square), which misses our bar of 0.2 eV, DD-PBE0's 8%, r²SCAN's 6% and HISS's 3%. HSE06's changes between metals were off by 22% of the measured changes, within our bar of 50%. In crystalline ZnO, the (0/−1) level's depth under the conduction edge was compared with a measured optical threshold. HSE06's was 45% too shallow (0.95 eV), which misses our bar of 0.3 eV, r²SCAN's 72%, DD-PBE0's 30% and HISS's 27%, though a threshold can overstate a level's depth. There HSE06 puts most of the neutral form's hole on N, as is observed. The level's change between oxides is unchecked. HSE06's gap of amorphous InGaZnO₄ is 21% under measured ones, and DD-PBE0's and HISS's are 8 to 9% over.", "cell": {"atoms": "In12 Zn60 O78", "side_Å": 12.29, "film's_density_g/cm³": 5.92}, "site": "cell 4, site 115 (Zn4), an O that was chosen at random, apart from its cell's others", "that_O_in_the_perfect_film": {"its_metals_(and_how_many_O_each_has)": "Zn at 1.95 Å (4 O), Zn at 1.96 Å (4 O), Zn at 1.96 Å (4 O), Zn at 2.01 Å (4 O)", "Bader_charge_e": -1.27, "electron's_potential_energy_over_the_mean_at_O_eV": -0.16, "atoms_within_3.5_Å_of_it_xyz": "O 0.00 0.00 0.00; Zn 0.51 -0.74 -1.73; Zn -1.46 -1.03 0.81; Zn -0.58 1.85 -0.33; Zn 1.68 0.27 1.07; O -1.55 0.02 2.48; O 0.88 -2.65 -1.15; O -0.17 2.14 -2.19; O 1.69 -1.32 2.20; O 2.81 1.38 -0.03; O -2.59 -1.70 -0.72; O 2.23 0.02 -2.29; Zn 1.73 1.89 -1.97; O -2.32 2.37 0.35; O -0.84 -1.29 -3.08; O 0.33 3.36 0.71; O 1.45 1.27 2.87"}, "cell's_gap_eV": {"r²SCAN": 0.86, "HSE06": 1.97, "DD-PBE0": 2.69, "HISS": 2.86, "HSE06, relaxed": 2.02}, "calculated_static_permittivity_in_the_correction": 12.1, "charges": [{"charge": "+1", "starting_structures": "33, of which 2 shared their charge with a band, or had no bond to hold it", "it_is": "N bonded to an O", "bonds": ["O–N at 1.518 Å"], "its_anions": [{"atom": "O", "its_metals_(and_how_many_O_each_has)": "Zn at 2.07 Å (4 O), In at 2.16 Å (5 O)", "Bader_charge_e": -0.87}, {"atom": "N", "its_metals_(and_how_many_O_each_has)": "Zn at 1.88 Å (2 O), Zn at 1.94 Å (3 O), Zn at 1.97 Å (3 O)", "Bader_charge_e": -0.87}], "from_the_chosen_site_Å": 1.24, "film's_change": {"furthest_move": "Zn by 1.60 Å", "move_over_0.5_Å": "3 Zn and 2 O", "bonds_broken": "4 Zn–O", "bonds_made": "4 Zn–O"}, "atoms_within_3.5_Å_xyz": "O -0.43 -0.10 0.61; N 0.43 0.10 -0.61; Zn -0.02 -1.44 -1.60; Zn -0.01 1.76 -1.51; Zn 2.31 0.22 -0.02; Zn -1.99 1.27 0.70; In 0.82 -0.52 2.32; O 2.06 1.21 1.79; O 2.40 -1.42 1.08; O -1.76 2.34 -0.88; O -0.92 2.32 2.06; Zn 1.01 2.75 1.40; O -1.92 -1.93 -1.81; O 0.90 3.33 -0.49", "its_own_atoms'_wavenumbers_cm⁻¹": [767, 637, 600, 451, 297, 245], "highest_filled_Kohn–Sham_level,_where_it's_over_the_valence_edge_and_lies_at_the_defect,_from_the_conduction_edge_eV": {"r²SCAN": -0.56, "HSE06": -1.59, "DD-PBE0": -2.31, "HISS": -2.45, "HSE06, relaxed": -1.42}, "formation_energy_eV": {"r²SCAN": 5.06, "HSE06": 5.25, "DD-PBE0": 5.58, "HISS": 5.94, "HSE06, relaxed": 5.24}, "of_which_the_images'_correction_in_r²SCAN_eV": 0.12, "to_add_for_a_free_energy_eV": {"against": "1 bar of N₂ and 0.2 bar of O₂"}}, {"charge": "0", "starting_structures": "8, of which 1 shared their charge with a band, or had no bond to hold it", "its_anions": [{"atom": "N", "its_metals_(and_how_many_O_each_has)": "Zn at 1.93 Å (3 O), Zn at 1.94 Å (3 O), Zn at 1.94 Å (3 O), Zn at 1.97 Å (3 O)", "Bader_charge_e": -1.3, "spin": 0.39}], "atoms_with_at_least_0.1_of_the_hole's_spin": [{"atom": "N", "its_metals_(and_how_many_O_each_has)": "Zn at 1.93 Å (3 O), Zn at 1.94 Å (3 O), Zn at 1.94 Å (3 O), Zn at 1.97 Å (3 O)", "Bader_charge_e": -1.3, "spin": 0.39, "is_the_defect's_own_atom": true}], "from_the_chosen_site_Å": 0.11, "film's_change": {"furthest_move": "Zn by 0.61 Å", "move_over_0.5_Å": "1 Zn and 1 O", "bonds_broken": "1 Zn–O"}, "atoms_within_3.5_Å_xyz": "N 0.00 0.00 0.00; Zn 0.46 -0.74 -1.72; Zn -1.45 -1.03 0.76; Zn -0.52 1.83 -0.41; Zn 1.62 0.28 1.08; O -1.61 0.06 2.42; O 0.90 -2.65 -1.25; O 1.68 -1.32 2.23; O 2.17 0.15 -2.32; O -2.61 -1.66 -0.80; O -0.43 2.22 -2.34; O -2.28 2.36 0.24; O 3.09 1.16 0.32; O 1.39 1.29 2.88; O 0.34 3.38 0.61; Zn 1.38 1.88 -2.58; O -0.83 -1.26 -3.15", "formation_energy_eV": {"r²SCAN": 4.49, "HSE06": 4.86, "DD-PBE0": 4.89, "HISS": 5.03, "HSE06, relaxed": 4.81}}, {"charge": "−1", "starting_structures": "21", "it_is": "a nitride ion", "its_anions": [{"atom": "N", "its_metals_(and_how_many_O_each_has)": "Zn at 1.90 Å (3 O), Zn at 1.90 Å (3 O), Zn at 1.91 Å (3 O), Zn at 1.93 Å (3 O)", "Bader_charge_e": -1.49}], "from_the_chosen_site_Å": 0.09, "film's_change": {"furthest_move": "O by 0.80 Å", "move_over_0.5_Å": "1 O and 1 Zn", "bonds_broken": "1 Zn–O"}, "atoms_within_3.5_Å_xyz": "N 0.00 0.00 0.00; Zn 0.54 -0.76 -1.65; Zn -1.42 -1.01 0.78; Zn -0.61 1.77 -0.37; Zn 1.61 0.26 1.03; O -1.64 0.06 2.51; O 0.94 -2.71 -1.27; O 1.71 -1.32 2.27; O 2.24 0.18 -2.30; O -2.64 -1.69 -0.81; O -0.47 2.25 -2.32; O -2.35 2.43 0.29; Zn 1.33 1.85 -2.55; O 3.22 1.07 0.48; O 0.33 3.38 0.61; O 1.39 1.29 2.89; O -0.79 -1.26 -3.13", "its_own_atoms'_wavenumbers_cm⁻¹": [617, 592, 553], "highest_filled_Kohn–Sham_level,_where_it's_over_the_valence_edge_and_lies_at_the_defect,_from_the_conduction_edge_eV": {"HSE06": -1.18, "DD-PBE0": -1.89, "HISS": -1.92, "HSE06, relaxed": -1.24}, "formation_energy_eV": {"r²SCAN": 4.21, "HSE06": 4.03, "DD-PBE0": 3.72, "HISS": 3.76, "HSE06, relaxed": 3.99}, "of_which_the_images'_correction_in_r²SCAN_eV": 0.13, "to_add_for_a_free_energy_eV": {"against": "1 bar of N₂ and 0.2 bar of O₂", "100 °C": -0.05}}], "between_the_charges'_forms_in_r²SCAN_Å": {"+1 and 0": 1.2, "+1 and −1": 1.2, "0 and −1": 0.0}, "levels_from_the_conduction_edge_eV": {"(+1/−1)": {"r²SCAN": -0.43, "HSE06": -0.61, "DD-PBE0": -0.93, "HISS": -1.09, "HSE06, relaxed": -0.62}, "(+1/0)": {"r²SCAN": -0.57, "HSE06": -0.39, "DD-PBE0": -0.7, "HISS": -0.91, "HSE06, relaxed": -0.43}, "(0/−1)": {"r²SCAN": -0.28, "HSE06": -0.84, "DD-PBE0": -1.16, "HISS": -1.26, "HSE06, relaxed": -0.82}}, "those_levels_over_the_valence_edge_eV": {"(+1/−1)": {"r²SCAN": 0.44, "HSE06": 1.36, "DD-PBE0": 1.76, "HISS": 1.78, "HSE06, relaxed": 1.39}, "(+1/0)": {"r²SCAN": 0.29, "HSE06": 1.59, "DD-PBE0": 1.99, "HISS": 1.95, "HSE06, relaxed": 1.59}, "(0/−1)": {"r²SCAN": 0.58, "HSE06": 1.14, "DD-PBE0": 1.53, "HISS": 1.6, "HSE06, relaxed": 1.2}}, "correlation_energy_U,_the_second_electron's_level_less_the_first's_eV": {"r²SCAN": 0.29, "HSE06": -0.45, "DD-PBE0": -0.46, "HISS": -0.35, "HSE06, relaxed": -0.39}, "stablest_of_these_charges_at_the_conduction_edge,_before_any_hop": {"r²SCAN": "−1", "HSE06": "−1", "DD-PBE0": "−1", "HISS": "−1", "HSE06, relaxed": "−1"}, "those_methods_agree_on_it": true, "formation_energy_of_this_site's_bare_vacancy,_before_any_settling_elsewhere,_by_charge_eV": {"+2": {"r²SCAN": 2.69, "HSE06": 2.95, "DD-PBE0": 3.59, "HISS": 3.9, "HSE06, relaxed": 2.99}, "0": {"r²SCAN": 3.77, "HSE06": 3.64, "DD-PBE0": 3.66, "HISS": 4.12, "HSE06, relaxed": 3.63}}, "energy_of_filling_it_from_½N₂,_with_electrons_at_the_conduction_edge_eV": {"from charge 0 to −1": {"r²SCAN": 0.43, "HSE06": 0.39, "DD-PBE0": 0.06, "HISS": -0.36, "HSE06, relaxed": 0.37}, "from charge +2 to −1": {"r²SCAN": 1.52, "HSE06": 1.08, "DD-PBE0": 0.14, "HISS": -0.14, "HSE06, relaxed": 1.0}}, "note_on_the_runs": "A run of rough relaxations has up to four, with the time of all and the steps of the longest.", "run_times": ["rough r²SCAN relaxations of a search, in our DFT code, 32 runs (150 atoms): 67 to 1,144 s each on 4 vCPUs (AMD EPYC, Intel Xeon).", "relaxations with a learned potential, and not DFT, 2 runs (150 atoms): 4 to 5 s each on one shared H100.", "r²SCAN relaxation and single point, in our DFT code, 5 runs (150 atoms): 125 to 324 s each on 8 vCPUs (AMD EPYC, Intel Xeon).", "single points in HSE06, DD-PBE0, HISS, with the search for lower states, in our DFT code, 3 runs (150 atoms): 40 to 203 s each on one H100.", "HSE06 relaxation and single point, in our DFT code, 3 runs (150 atoms): 21 to 59 s each on one H100.", "r²SCAN force constants by finite differences, in our DFT code, 3 runs (150 atoms): 176 to 341 s each on 8 vCPUs (AMD EPYC, Intel Xeon).", "the molecule N₂ in each method, with its modes, in our DFT code (2 atoms): 181 s on 8 vCPUs (AMD EPYC).", "the molecule O₂ in each method, in our DFT code (2 atoms): 44 s on one H200.", "rough r²SCAN relaxations of a search, in our DFT code (150 atoms): 9 s on one H200.", "r²SCAN relaxation and single point, in our DFT code (150 atoms): 10 s on one H200.", "single points in HSE06, DD-PBE0, HISS, with the search for lower states, in our DFT code (150 atoms): 34 s on one H200.", "HSE06 relaxation and single point, in our DFT code (150 atoms): 20 s on one H200.", "single points in r²SCAN, HSE06, DD-PBE0, HISS, with the search for lower states, in our DFT code (150 atoms): 89 s on one H200.", "single points in HSE06, with the search for lower states, in our DFT code (150 atoms): 38 s on one H200."]}